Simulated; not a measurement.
{"formula": "C4H12N12Na2O6", "space_group": "C2/m", "property": "band gap", "method": {"name": "HSE06, without phonons or spin–orbit coupling, but for the values that name the coupling", "program": "dft", "known_error": "In our tests on 150 semiconductors to which it gave 1 to 4 eV, HSE06 missed the measured gap by 0.3 eV on average, and was up to about 1 eV too narrow in ionic ones."}, "notes": ["Coordinates of k are in the reciprocal axes of the conventional cell."], "structure": {"cell": {"a": 6.698, "b": 14.141, "c": 7.087, "beta": 86.78}, "sites": [["Na", "4g", 0, 0.2484, 0], ["C", "4h", 0, 0.0907, 0.5], ["C", "4h", 0, 0.1929, 0.5], ["O", "4i", 0.3551, 0, 0.2473], ["O", "8j", 0.2537, 0.1326, 0.9742], ["N", "8j", 0.0239, 0.334, 0.589], ["N", "8j", 0.0412, 0.246, 0.6495], ["N", "8j", 0.0918, 0.046, 0.6383], ["H", "8j", 0.0843, 0.4436, 0.697], ["H", "8j", 0.2166, 0.1062, 0.8538], ["H", "8j", 0.2158, 0.4212, 0.9471]], "relaxed_in": "r²SCAN+rVV10", "starting_structure": "a calculated one from the Materials Cloud three-dimensional crystals database, as copied in the data set Massive Atomic Diversity"}, "values": {"band_gap_eV": 3.34, "gap_type": "direct", "valence_top_at": "zone-boundary point k = (0, 1, 0.5)", "conduction_bottom_at": "zone-boundary point k = (0, 1, 0.5)", "least_direct_gap_eV": 3.34, "band_gap_with_spin_orbit_eV": 3.34}, "ground_state": {"method": "r²SCAN+rVV10", "program": "dft", "energy_above_hull_meV_per_atom": 233, "band_gap_eV": 2.06, "magnetic_order": "none"}, "notes_on_the_results": {"notes": ["The valence bands are as high at Γ, to within 0.01 eV.", "Spin–orbit coupling doesn't change the gap in r²SCAN on this structure, and so is taken not to change HSE06's."]}, "run_times": {"this_property": ["HSE06 single point with band energies (36 atoms, 36 k-points, bands at 5 k-points): 33 s on 16 vCPUs (AMD EPYC).", "r²SCAN single point (36 atoms, 36 k-points): 12 s on 4 vCPUs (AMD EPYC).", "r²SCAN single point (36 atoms, 135 k-points): 11 s on 16 vCPUs (AMD EPYC).", "r²SCAN single point with band energies, 2 runs (36 atoms, 36 k-points): 9 s (bands at 37 k-points) and 12 s (bands at 68 k-points) on 16 vCPUs (AMD EPYC).", "r²SCAN+SOC single point with band energies (36 atoms, 36 k-points, with a search for the band edges over many further k-points): 19 s on 16 vCPUs (AMD EPYC).", "Together these used 23 vCPU-minutes.", "Of these, the runs added for a study of the band edges with spin–orbit coupling (methods run: r²SCAN, r²SCAN+SOC) used 14 vCPU-minutes.", "A calculation may also rest on runs that weren't added for it."]}}